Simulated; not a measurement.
{"formula": "LaY5S6", "space_group": "C2/m", "property": "band gap", "method": {"name": "HSE06, without phonons or spin–orbit coupling", "program": "dft", "known_error": "In our tests HSE06 closed several narrow gaps, of up to 0.3 eV, and an optical one of 0.75 eV. A zero can also be false where the real crystal has a lower symmetry."}, "notes": ["The calculation keeps the crystal's symmetry, so it could miss a gap that needs orbitals or charges to order, or atoms to pair."], "structure": {"cell": {"a": 6.844, "b": 11.863, "c": 6.841, "beta": 109.5}, "sites": [["La", "2a", 0, 0, 0], ["Y", "2d", 0, 0.5, 0.5], ["Y", "4g", 0, 0.3338, 0], ["Y", "4h", 0, 0.1623, 0.5], ["S", "4i", 0.2599, 0, 0.7456], ["S", "8j", 0.2418, 0.3273, 0.7423]], "relaxed_in": "r²SCAN", "starting_structure": "a calculated one from the Alexandria database"}, "values": {"band_gap_eV": 0.0}, "ground_state": {"method": "r²SCAN", "program": "dft", "energy_above_hull_meV_per_atom": 11, "band_gap_eV": 0.0, "magnetic_order": "none"}, "run_times": {"this_property": ["HSE06 single point with band energies (12 atoms, 4×4×4 k-mesh, bands at 10 k-points): 3.6 min on 16 vCPUs (AMD EPYC)."]}}